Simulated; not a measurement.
{"material": "amorphous Si₆₁P₂₅Al₁₄ oxide", "nominal_atomic_percent": {"Al": 4.58, "O": 67.27, "P": 8.18, "Si": 19.97}, "how_its_cells_were_made": "The learned potential PET-MAD-S 1.6 cooled 6 melts of about 100 atoms (starting temperature 4100 to 4500 K) at 90 to 99 K/ps, with its pressure corrected to DFT's, to 45% of their starting temperature, and then to 300 K in a few ps. VASP, in r²SCAN+rVV10 without spin, then relaxed each glass's atoms and volume at 0 K. Springs kept the hot anions from pairing. So fast a quench leaves more disorder than a real glass has, and the composition may really crystallise or unmix.", "cell": "Number 5 of 6. One cell's values scatter about the glass's.", "atoms_in_the_cell": {"Al": 4, "O": 66, "P": 8, "Si": 20}, "structure": {"method": "A learned potential's quench, last relaxed in r²SCAN+rVV10 by our DFT code.", "cubic_cell_side_angstrom": 11.176, "positions_angstrom": {"Al": [[8.88, 3.43, 7.14], [10.9, 3.53, 1.09], [1.71, 9.37, 8.24], [3.75, 3.0, 10.57]], "O": [[1.89, 3.36, 4.3], [2.7, 2.07, 0.45], [7.93, 11.12, 8.26], [9.63, 5.01, 6.75], [9.51, 7.79, 2.09], [7.8, 10.31, 10.8], [2.93, 8.19, 8.59], [9.6, 9.76, 6.74], [5.8, 8.9, 10.08], [2.9, 3.72, 9.3], [4.54, 4.12, 0.48], [7.56, 6.69, 8.72], [4.13, 3.9, 5.61], [6.78, 3.79, 1.87], [7.5, 3.86, 5.92], [5.18, 7.08, 7.72], [7.14, 8.85, 7.15], [10.05, 3.18, 8.56], [7.82, 5.9, 1.07], [0.1, 1.9, 1.33], [3.2, 1.45, 5.67], [4.46, 10.86, 3.14], [5.71, 10.45, 0.92], [7.28, 4.07, 10.61], [2.08, 10.41, 4.82], [6.84, 0.68, 3.01], [4.46, 3.76, 3.09], [9.13, 3.77, 1.13], [0.68, 5.0, 8.51], [1.27, 11.17, 0.03], [0.15, 0.84, 4.72], [9.65, 2.09, 6.18], [7.73, 1.65, 10.27], [0.15, 3.9, 10.62], [10.03, 7.43, 5.63], [4.49, 10.33, 5.6], [6.18, 5.21, 4.31], [6.41, 9.6, 4.08], [3.37, 7.73, 5.99], [1.81, 7.64, 3.92], [7.12, 8.42, 1.05], [0.18, 5.35, 4.75], [8.64, 5.57, 4.44], [9.66, 5.39, 9.62], [5.43, 2.52, 9.76], [7.13, 6.42, 6.19], [0.07, 9.77, 3.23], [9.05, 7.61, 10.67], [2.55, 10.74, 7.48], [8.7, 9.96, 3.07], [4.23, 8.48, 3.84], [5.13, 1.76, 1.51], [9.99, 0.25, 9.99], [0.83, 8.68, 6.89], [1.9, 3.4, 6.91], [0.51, 9.49, 9.51], [2.97, 5.72, 7.55], [7.66, 11.01, 5.62], [3.77, 6.1, 4.14], [9.97, 7.63, 8.21], [7.43, 3.16, 8.3], [10.44, 3.06, 4.02], [0.52, 4.5, 2.27], [10.33, 9.82, 0.79], [8.98, 1.11, 3.95], [1.83, 0.53, 2.57]], "P": [[7.38, 5.21, 5.27], [7.8, 4.37, 0.89], [10.72, 4.31, 9.3], [6.53, 9.47, 0.02], [10.06, 1.75, 4.76], [4.94, 9.82, 4.21], [6.9, 2.81, 9.65], [3.12, 7.48, 4.49]], "Si": [[1.52, 1.19, 1.08], [2.99, 11.05, 6.0], [6.72, 7.33, 7.51], [0.54, 4.1, 3.8], [8.41, 0.22, 9.76], [9.99, 9.37, 2.3], [2.76, 2.99, 5.62], [4.61, 4.74, 4.33], [10.47, 8.39, 6.86], [5.16, 3.37, 1.71], [11.13, 10.43, 10.66], [8.06, 10.17, 6.93], [5.56, 0.36, 2.12], [10.0, 5.84, 5.45], [8.43, 7.44, 0.95], [7.82, 10.98, 3.98], [3.58, 7.2, 7.56], [1.03, 10.96, 3.75], [9.07, 6.86, 9.24], [2.19, 4.44, 8.11]]}}, "density": {"method": "The volume that VASP's r²SCAN+rVV10 gave after the learned potential's quench.", "known_error": "It was 4% from the measured density (root mean square) in 45 oxide glasses and dense films.", "g_per_cm3": 2.35}, "thermal_conductivity": {"method": "Calculated by the harmonic theory of Allen and Feldman, in r²SCAN+rVV10 without spin, by our plane-wave PAW DFT code. That relaxed the cell's atoms again at its volume, to 0.003 eV/Å, and found its force constants by perturbation theory, at 500 eV and Γ. They were interpolated to 4×4×4 wavevectors, with the long-ranged forces of the Born charges. A mode's diffusivity sums its couplings to the others by the heat flux, and we gave that sum's delta function a Gaussian's standard deviation of 1.5 meV, which is four spacings of the lower half of the modes. The modes have Bose–Einstein statistics, and the structure is frozen at every temperature. Anharmonicity, the long free paths of sound waves, any electrons' heat and a film's interfaces are left out.", "known_error": "It usually reads low, and it failed its check on films. For about 55 bulk oxide glasses at room temperature, it gave a median 0.8 of the measured value, and 0.65 to 1.1 for eight in ten. About a quarter of those were measured as diffusivities, which we multiplied by our own heat capacities. For 19 oxide and nitride films the median was 0.8 too, but that range was 0.5 to 1.6, and it predicted the changes between one laboratory's films no better than assuming none. In–Zn and In–Ga–Zn oxides read 0.45 to 0.75, and no oxide of Hf or Zr could be checked. Other temperatures are nearly unchecked, and the cold values can be much lower still, as Si₃N₄'s was at 100 K.", "at_300_k_w_per_m_k": 0.941, "along_x_y_and_z_at_300_k_w_per_m_k": [0.931, 0.99, 0.901], "by_temperature_w_per_m_k": {"100 K": 0.474, "150 K": 0.656, "200 K": 0.782, "250 K": 0.873, "300 K": 0.941, "400 K": 1.03, "500 K": 1.09, "600 K": 1.13}}, "dielectric_response": {"method": "Perturbation theory in r²SCAN+rVV10 by our DFT code, on a shifted 2×2×2 mesh, with the ions' part from the harmonic modes at Γ. One soft mode can dominate that part in a cell.", "known_error": "These weren't themselves checked against measurements. In 356 oxide cells both constants were a median 2% above those of a method in VASP, whose static constant erred by about 25% against measured oxides. That one was 1.6 to 1.8 times too high for five of nine films with much La or Zr, and only 0.4 to 0.6 of the four highest measured constants, those of Nb₂O₅, SrTa₂O₆, LaLuO₃ and a bismuth borate.", "electronic_dielectric_constant": 2.22, "static_dielectric_constant": 4.32, "mean_born_charges_e": {"Al": 2.82, "O": -1.6, "P": 3.54, "Si": 3.29}}, "run_times": ["r²SCAN+rVV10 relaxation, perturbation theory with a field and Allen–Feldman sums in our DFT code (98 atoms): 363 s on 16 vCPUs (AMD EPYC)."]}